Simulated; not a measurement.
{"formula": "FrGa3Cl8", "space_group": "C2/m", "property": "refractive index and optical absorption", "method": {"name": "r²SCAN+rVV10 by independent particles, moved to HSE06's gap, without excitons, local fields, phonons or spin–orbit coupling", "program": "dft", "known_error": "In our tests on 54 crystals with direct gaps over 1.2 eV, it missed the refractive index measured below the gap by 3% on average, while Abbe numbers were about a quarter too high, and absorption near the edge was often only half the measured."}, "notes": ["The onsets rest on HSE06's gap, which is too narrow in such halides, and leave out excitons, which lower a real edge and so take back part of that error. In our tests on five, that gap lay from 1.5 eV under the measured edge of absorption to 0.3 above it.", "Coordinates of k are in the reciprocal axes of the conventional cell.", "The remaining notes are on the crystal's structure and ground state.", "Nearly all the compounds of Fr from which the hull is built are copies of like elements' compounds, so a missing competing phase is likelier than usual.", "The gap of a halide in r²SCAN+rVV10 is typically 25 to 35% too narrow, by our tests."], "values": {"refractive_index_at_long_wavelengths": 1.72, "electronic_permittivity": 2.97, "refractive_index_at_589_nm": 1.75, "refractive_index_at_589_nm_by_polarisation": {"along b": 1.74, "at 29° from a": 1.75, "at 35° from c": 1.78}, "birefringence_at_long_wavelengths": 0.033, "birefringence_at_589_nm": 0.036, "abbe_number": 32, "onset_of_direct_absorption_at_1_per_μm_eV": 5.17, "onset_above_band_gap_eV": 0.11, "onset_of_direct_absorption_at_10_per_μm_eV": 5.19, "direct_absorption_at_589_nm_per_μm": 0, "efficiency_of_an_ideal_solar_cell_0.5_μm_thick_by_direct_absorption_percent": 0.0}, "structure": {"cell": {"a": 9.952, "b": 7.169, "c": 10.629, "beta": 96.63}, "sites": [["Fr", "2a", 0, 0, 0], ["Ga", "2c", 0, 0, 0.5], ["Ga", "4i", 0.4406, 0, 0.7246], ["Cl", "4i", 0.308, 0, 0.5474], ["Cl", "4i", 0.342, 0, 0.8982], ["Cl", "8j", 0.0711, 0.2534, 0.7295]], "relaxed_in": "r²SCAN+rVV10", "starting_structure": "a guess, made by putting other elements into another crystal's structure, with its cell estimated from like compounds, by learned potentials and a fit to DFT's volumes"}, "ground_state": {"method": "r²SCAN+rVV10", "program": "dft", "energy_above_hull_meV_per_atom": 49, "magnetic_order": "none"}, "notes_on_the_results": {"notes": ["Every transition is moved up by 0.70 eV, which makes the least direct gap 5.17 eV, as in HSE06. The band gap in HSE06 is 5.06 eV, and without phonons nothing is absorbed between the two.", "The transition across r²SCAN+rVV10's least direct gap, at the zone-boundary point k = (0, 0, 0.5), is allowed: its Kane energy 2|p|²/m is 1.50 eV, as a mean over polarisations.", "The polarisations' onsets lie close together: their spread, from where one reaches 1 per μm to where all do, is 0.06 eV.", "Up to 12 eV, the mean ε₂, smoothed by 0.1 eV, has 5 peaks, of which the lowest in energy and the most prominent are 1.4 at 5.4 eV, 3.9 at 6.8 eV, 3.8 at 9.1 eV and 3.5 at 10.9 eV."]}, "run_times": {"this_property": ["HSE06 single point with band energies (12 atoms, 18 k-points, bands at 7 k-points): 23 s on 16 vCPUs (Intel Xeon).", "r²SCAN+rVV10 single point with independent-particle optics, 2 runs (12 atoms, 48 k-points): 73 s (1 k-point for the optics, 32 empty bands) and 9.0 min (66 empty bands, k·p interpolation between the k-points) on 4 vCPUs (Intel Xeon).", "Together these used 47 vCPU-minutes."]}}